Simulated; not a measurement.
{"formula": "C6H15N3O7", "space_group": "P2_1", "property": "spin–orbit splittings at the band edges", "method": {"name": "r²SCAN with spin–orbit coupling", "program": "dft", "known_error": "In our tests on 11 semiconductors with no atom heavier than tellurium, r²SCAN's split-off energies were typically 5% under the measured ones (in Carrier and Wei, arXiv:cond-mat/0403409), while its gaps are usually too narrow, and its spin splittings have had only one test against measurement (Sakano et al., arXiv:1205.3005)."}, "notes": ["The bands, and so the gap, were made self-consistent with spin–orbit coupling, with no atom moved.", "Coordinates of k are in the reciprocal axes of the conventional cell.", "The remaining notes are on the crystal's structure and ground state.", "In a crystal of molecules, the gap in r²SCAN+rVV10 was typically 35 to 45% narrower than by G₀W₀ in our tests."], "structure": {"cell": {"a": 7.532, "b": 5.407, "c": 12.635, "beta": 94.31}, "sites": [["C", "2a", 0.054, 0, 0.3978], ["C", "2a", 0.2188, 0.9578, 0.8702], ["C", "2a", 0.2388, 0.2386, 0.8625], ["C", "2a", 0.2478, 0.0515, 0.4342], ["C", "2a", 0.297, 0.9163, 0.5374], ["C", "2a", 0.4347, 0.307, 0.8792], ["H", "2a", 0.0324, 0.5465, 0.5397], ["H", "2a", 0.0048, 0.3333, 0.932], ["H", "2a", 0.0126, 0.1094, 0.3276], ["H", "2a", 0.0348, 0.8046, 0.3783], ["H", "2a", 0.1623, 0.5533, 0.9463], ["H", "2a", 0.1747, 0.2914, 0.0195], ["H", "2a", 0.1831, 0.3041, 0.7855], ["H", "2a", 0.263, 0.9419, 0.6944], ["H", "2a", 0.2712, 0.2485, 0.4462], ["H", "2a", 0.3224, 0.0438, 0.2797], ["H", "2a", 0.3595, 0.7752, 0.3439], ["H", "2a", 0.4521, 0.5063, 0.8716], ["H", "2a", 0.4912, 0.2478, 0.9573], ["H", "2a", 0.4925, 0.0267, 0.3726], ["H", "2a", 0.5075, 0.2153, 0.8193], ["O", "2a", 0.1514, 0.6296, 0.1761], ["O", "2a", 0.188, 0.868, 0.9579], ["O", "2a", 0.2227, 0.24, 0.1668], ["O", "2a", 0.2454, 0.8296, 0.7888], ["O", "2a", 0.2582, 0.0431, 0.6195], ["O", "2a", 0.3359, 0.4667, 0.2963], ["O", "2a", 0.3577, 0.7054, 0.5374], ["N", "2a", 0.1391, 0.3614, 0.9447], ["N", "2a", 0.2351, 0.4478, 0.2127], ["N", "2a", 0.3646, 0.9661, 0.352]], "relaxed_in": "r²SCAN+rVV10", "starting_structure": "a measured one from the Crystallography Open Database"}, "values": {"r²SCAN_gap_without_the_coupling_eV": 4.26, "r²SCAN_gap_with_the_coupling_eV": 4.26, "valence_top_at": "zone-boundary point k = (0.5, 0, −0.5)", "conduction_bottom_at": "zone-boundary point k = (0.5, 0, −0.5)", "valence_spin_splitting_meV": 0, "valence_spin_splitting_coefficient_α_eV_Å": "under 0.05", "conduction_spin_splitting_meV": 0, "conduction_spin_splitting_coefficient_α_eV_Å": "under 0.05"}, "ground_state": {"method": "r²SCAN+rVV10", "program": "dft", "energy_above_hull_meV_per_atom": 240, "magnetic_order": "none"}, "notes_on_the_results": {"notes": ["Without the coupling, neither edge is a threefold level that lies clear of the other bands, so no split-off energy is given.", "Spins at the valence edge: the band's two branches lie within 1 meV of each other. Near the zone-boundary point k = (0.5, 0, −0.5) they have no splitting that is linear in k, or one with a coefficient under 0.05 eV Å.", "Spins at the conduction edge: the band's two branches lie within 1 meV of each other. Near the zone-boundary point k = (0.5, 0, −0.5) they have no splitting that is linear in k, or one with a coefficient under 0.05 eV Å.", "The remaining notes are on the crystal's structure and ground state.", "Its volume ends 6% smaller than in the measured structure from which it began. The calculation leaves out thermal and zero-point expansion."]}, "run_times": {"this_property": ["r²SCAN single point, 2 runs (62 atoms): 6 s (18 k-points) and 19 s (80 k-points) on 16 vCPUs (AMD EPYC).", "r²SCAN single point with band energies, 2 runs (62 atoms, 18 k-points): 21 s (bands at 37 k-points) and 29 s (bands at 74 k-points) on 16 vCPUs (AMD EPYC).", "r²SCAN+SOC single point with band energies (62 atoms, 18 k-points, with a search for the band edges over many further k-points): 2.4 min on 16 vCPUs (Intel Xeon).", "Together these used 58 vCPU-minutes."]}}